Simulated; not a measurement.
{"formula": "NbMnSi", "space_group": "P4/nmm", "property": "electric field gradients and quadrupole couplings", "method": {"name": "r²SCAN", "program": "dft", "known_error": "In our tests on 74 crystals, none a known magnet or with a U, 83 quadrupole couplings lay typically 10% from the measured ones, but small ones can be far off, and in four salts with nearly degenerate d orbitals Fe's Mössbauer splittings were mostly 1.6 to 3 times too large."}, "notes": ["The gradients are for atoms at rest. Vzz is the tensor's principal value of largest size. A coupling is the size of eQVzz/h, for the isotope's tabulated quadrupole moment Q (Stone, IAEA, INDC(NDS)-0833, 2021).", "The gradients are those of the magnetic state, whose order, uneven filling of the orbitals or slight distortion can give a site a gradient or an asymmetry that the structure's symmetry forbids. Where it makes a site's atoms differ, the largest is given. An NQR line leaves out the hyperfine field of that order, which would split it.", "The remaining notes are on the crystal's structure and ground state.", "r²SCAN can give a metal moments that are too large, or that the real one lacks, and can choose the wrong order."], "caution": "Some of these results are doubtful; see the notes after them.", "values": {"sites": {"Nb": {"Vzz_1e21_V_per_m2": -6.05, "asymmetry": 0.0, "Vzz_axis": "along c (towards a neighbouring Si)", "isotope": "93Nb", "quadrupole_coupling_size_MHz": 46.8, "highest_NQR_line_MHz": 7.8}, "Mn": {"Vzz_1e21_V_per_m2": 2.73, "asymmetry": 0.0, "isotope": "55Mn", "quadrupole_coupling_size_MHz": 21.8, "highest_NQR_line_MHz": 6.53}, "Si": {"Vzz_1e21_V_per_m2": -0.86, "asymmetry": 0.0}}}, "structure": {"origin_choice": 2, "cell": {"a": 3.569, "c": 6.68}, "sites": [["Nb", "2c", 0.25, 0.25, 0.3554], ["Mn", "2a", 0.75, 0.25, 0], ["Si", "2c", 0.25, 0.25, 0.757]], "relaxed_in": "r²SCAN", "starting_structure": "a calculated one from the Alexandria database"}, "ground_state": {"method": "r²SCAN", "program": "dft", "energy_above_hull_meV_per_atom": 43, "magnetic_order": "ferromagnetic"}, "notes_on_the_results": {"notes": ["By Löwdin's projections, Nb's d orbitals hold 4.41 electrons, and dxy + dx²−y² − (dxz + dyz)/2 − dz² is −0.05, with z along the axis of Vzz. These counts move charge from anions to cations, so they compare only between sites with like neighbours, and to about 0.03 electron. A positive imbalance makes Vzz more positive, but uneven p orbitals, which aren't counted, often outweigh it.", "At Mn and Si, a coarser mesh of k-points may change the gradient by up to a quarter, or by 0.04 × 10²¹ V/m² where it is small.", "The remaining notes are on the crystal's structure and ground state.", "The crystal lies 43 meV per atom above another structure of this formula, one built by analogy with a form of NbFeSi, in space group Pnma.", "Another structure of this formula, a measured one (COD 1008919) in space group P-62m, lies 32 meV per atom below the crystal."]}, "run_times": {"this_property": ["r²SCAN single point with electric field gradients, 2 runs (6 atoms, spin-polarised): 26 s (4,608 k-points) and 42 s (2,250 k-points) on 16 vCPUs.", "r²SCAN single point (6 atoms, 1,024 k-points, spin-polarised): 57 s on 4 vCPUs (Intel Xeon).", "Together these used 22 vCPU-minutes."]}}